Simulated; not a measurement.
{"formula": "Rb2MgGeCl6", "space_group": "Fm-3m", "property": "spin–orbit splittings at the band edges", "method": {"name": "r²SCAN with spin–orbit coupling", "program": "dft", "known_error": "In our tests on 11 semiconductors with no atom heavier than tellurium, r²SCAN's split-off energies were typically 5% under the measured ones (in Carrier and Wei, arXiv:cond-mat/0403409), while its gaps are usually too narrow, and its spin splittings have had only one test against measurement (Sakano et al., arXiv:1205.3005)."}, "notes": ["The bands, and so the gap, were made self-consistent with spin–orbit coupling, with no atom moved.", "The crystal has an inversion, which with time reversal keeps every level twofold, so no band's spins are split.", "The remaining notes are on the crystal's structure and ground state.", "The gap of a halide in r²SCAN+rVV10 is typically 25 to 35% too narrow, by our tests."], "values": {"r²SCAN_gap_without_the_coupling_eV": 3.47, "r²SCAN_gap_with_the_coupling_eV": 3.47, "valence_top_at": "W", "conduction_bottom_at": "L", "valence_spin_splitting_meV": 0, "valence_spin_splitting_coefficient_α_eV_Å": 0, "conduction_spin_splitting_meV": 0, "conduction_spin_splitting_coefficient_α_eV_Å": 0}, "structure": {"cell": {"a": 10.194}, "sites": [["Rb", "8c", 0.25, 0.25, 0.25], ["Mg", "4a", 0, 0, 0], ["Ge", "4b", 0.5, 0.5, 0.5], ["Cl", "24e", 0.2434, 0, 0]], "relaxed_in": "r²SCAN+rVV10", "starting_structure": "a calculated one from the Alexandria database"}, "ground_state": {"method": "r²SCAN+rVV10", "program": "dft", "energy_above_hull_meV_per_atom": 41, "magnetic_order": "none"}, "notes_on_the_results": {"notes": ["Without the coupling, neither edge is a threefold level that lies clear of the other bands, so no split-off energy is given."]}, "run_times": {"this_property": ["r²SCAN single point, 2 runs (10 atoms): 4 s (4×4×4 k-mesh) and 4 s (5×5×5 k-mesh) on 4 vCPUs (Intel Xeon).", "r²SCAN single point with band energies, 2 runs (10 atoms, 4×4×4 k-mesh): 5 s (bands at 13 k-points) and 17 s (bands at 22 k-points) on 4 vCPUs (Intel Xeon).", "r²SCAN+SOC single point with band energies (10 atoms, 4×4×4 k-mesh, with a search for the band edges over many further k-points): 8 s on 16 vCPUs (Intel Xeon).", "Together these used 4.1 vCPU-minutes."]}}